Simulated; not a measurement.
{"material": "amorphous SiO₂/largely crystalline HfO₂ with an oxide layer of 75% Ca and 25% In", "family": "dipole layers between amorphous silica and largely crystalline hafnia", "design": {"dopant": "In", "codopant": "Ca", "share": 75}, "added_cations_1e14_per_cm2": {"Ca": 5.44, "In": 1.81}, "method": "Learned potentials made this structure. NEP89 quenched the two films, and PET-MAD relaxed them, and then, with every mass set to 25 u, melted the middle of the stack at 5000 K, held it at 3200 K for 4.5 ps, cooled it to 1400 K in 9 ps and then to 100 K, and relaxed it. r²SCAN at 500 eV (PAW, Γ point, dipole correction) then relaxed it for up to 12 steps, towards 0.12 eV/Å. Atoms tagged 0 stayed where the potentials put them, and those tagged 2 moved as one body. The undoped stacks' and crystalline oxides' values were calculated beforehand in the DFT code, with the same PAW files. A threshold shift is the vacuum step of a blank, which is the same stack with a layer of HfO₂, less this stack's.", "check_against_measurements": "This method missed its check: for six elements, differences between mean shifts were 0.32 V off, where 0.25 was allowed and predicting no change gives 0.44. That supports a large change's direction, and not its size. The other quantities are unchecked. No measured shift was compared for Ca. No measured shift was compared for In.", "limits": "There is no silicon channel, gate metal or fixed charge, and the layer was put at the interface by hand. The potentials have no explicit long-range electrostatics. PET-MAD's energies favour large dipoles more than r²SCAN's do, so it probably exaggerates differences between layers. The slab's free faces can set its gap. The melt's height is fixed by an assumed volume for each oxide, which the added thickness mostly repeats.", "note": "This is one small glass. Its step scatters from glass to glass by 0.6 to 1.2 V, depending on the layer, so only the mean of many is a prediction. A state's shares are as the DFT code divides it among the atoms, and another division would give other shares.", "zero_of_the_shifts": "The blank only adds HfO₂ to HfO₂, which should shift nothing, yet its vacuum step lies 0.26 ± 0.05 V from that of the stack with no layer, for an unknown cause. So the zero of these shifts is unsure by about that much, and those from the blank were mostly more negative than the measured ones.", "threshold_shift_of_all_cells_V": {"mean": -0.703, "standard_error": 0.071, "cells": 127, "mean_from_the_stack_with_no_layer": -0.442}, "r2SCAN": {"vacuum_step_hafnia_less_silica_eV": 0.109, "slab_gap_eV": 3.501, "highest_filled_state_shares": {"O": 0.93, "Si": 0.0, "Hf": 0.02, "In": 0.01, "Ca": 0.04}, "lowest_empty_state_shares": {"O": 0.64, "Si": 0.2, "Hf": 0.02, "In": 0.08, "Ca": 0.05}, "threshold_shift_V": -1.077, "largest_force_left_eV_per_angstrom": 0.047, "dopants": {"Ca": {"effective_coordination_number": 5.09, "oxygen_bond_angstrom": 2.38, "share_of_its_oxygens_on_Si": 0.52, "share_of_its_oxygens_on_Hf": 0.59}, "In": {"effective_coordination_number": 4.75, "oxygen_bond_angstrom": 2.126, "share_of_its_oxygens_on_Si": 0.3, "share_of_its_oxygens_on_Hf": 0.6}}, "Si_O_Si_bridges": 42, "oxygens_on_one_Si": 12, "O_O_bonds": 0}, "structure_from_the_learned_potentials": {"cell_angstrom": [10.5, 10.5, 29.0], "elements": "O O O Si O O Si O O Si Si Si O O Si Si O Si O Si O Si Si Si O O Si O Si O O O Si Si O O Si O O Si O O Si O O O O O O O O O O Si O Si Si O O Si O O O O O O O O Si O O O O Hf Hf O O O O O O O O Hf Hf O O Hf O O O Hf O O O O Hf Hf O O O O Hf O Hf O O O Hf O Hf Hf O O O O O Hf Hf Hf O O O Hf Hf O O Hf O Hf O O O Hf O Hf O O O O Hf O Hf O In O O Ca Ca O Ca O In Ca O O O O Ca Ca O", "tags": "01101111001111000100001000001101110101111011110100001100111001111000101021211221222121121211111111222211122221221211122112212211122222112112221111111111111111111", "positions_angstrom": [[9.99, 1.163, 5.481], [6.82, 2.944, 13.369], [2.874, 10.298, 12.1], [6.334, 0.602, 7.271], [10.183, 8.232, 9.438], [9.954, 4.929, 12.296], [0.697, 3.713, 16.136], [0.494, 9.414, 11.496], [8.33, 4.993, 7.974], [7.31, 4.896, 9.238], [0.056, 1.738, 9.418], [4.248, 8.577, 9.927], [8.205, 9.392, 10.772], [10.153, 3.75, 14.982], [10.016, 8.405, 7.862], [2.273, 7.023, 7.091], [2.165, 5.665, 6.193], [9.35, 6.238, 13.063], [5.89, 4.426, 8.557], [10.462, 2.546, 6.27], [2.137, 4.033, 8.262], [7.879, 7.685, 6.048], [3.498, 5.021, 16.019], [8.198, 4.75, 6.357], [9.816, 9.944, 7.361], [5.176, 10.099, 6.719], [4.969, 8.501, 6.941], [7.59, 0.715, 6.252], [6.753, 1.402, 12.859], [8.475, 4.41, 10.272], [8.616, 7.689, 7.485], [6.4, 5.902, 10.263], [10.052, 4.426, 10.775], [9.679, 8.645, 10.912], [2.608, 6.528, 8.616], [9.173, 0.97, 9.67], [9.007, 10.452, 6.036], [0.118, 2.942, 10.497], [3.567, 4.845, 10.356], [7.758, 0.338, 10.081], [7.024, 1.255, 11.18], [3.49, 7.952, 6.496], [4.825, 5.732, 10.927], [9.22, 7.4, 11.827], [10.336, 8.993, 16.108], [5.139, 0.898, 12.945], [8.546, 9.016, 5.284], [1.786, 5.042, 16.218], [6.987, 0.029, 8.636], [0.841, 7.789, 7.14], [8.214, 6.169, 5.514], [1.482, 3.083, 5.91], [4.274, 7.25, 10.826], [4.485, 10.019, 12.426], [6.249, 7.796, 6.203], [5.566, 3.624, 7.158], [2.246, 5.164, 9.418], [7.797, 6.153, 13.542], [1.32, 0.794, 9.869], [2.477, 4.132, 6.678], [10.492, 2.224, 7.853], [7.704, 0.401, 13.643], [5.1, 9.585, 10.921], [2.738, 9.162, 9.79], [5.153, 5.582, 12.472], [5.664, 2.043, 7.471], [4.088, 3.887, 6.53], [4.992, 8.235, 8.53], [1.846, 10.079, 10.826], [6.736, 4.058, 6.11], [0.775, 5.334, 10.106], [9.41, 3.754, 5.927], [3.567, 0.398, 21.702], [9.068, 0.339, 19.6], [2.155, 5.655, 22.187], [10.189, 5.506, 19.912], [4.938, 9.123, 19.787], [8.775, 2.156, 23.667], [8.777, 9.152, 23.668], [2.396, 5.856, 20.055], [1.04, 0.405, 21.902], [6.291, 3.906, 21.902], [0.718, 9.156, 23.714], [6.209, 5.729, 18.033], [10.071, 0.404, 23.294], [2.385, 0.43, 18.029], [6.583, 5.514, 15.964], [2.156, 9.155, 22.187], [4.822, 2.465, 19.223], [8.776, 5.656, 23.669], [10.254, 6.796, 14.243], [8.889, 3.913, 19.607], [7.625, 2.093, 19.985], [9.956, 6.77, 17.766], [7.636, 5.634, 20.025], [5.096, 0.343, 17.909], [3.625, 7.526, 19.482], [6.505, 1.927, 18.177], [8.819, 7.399, 21.71], [3.526, 9.152, 23.66], [8.819, 0.4, 21.711], [0.717, 2.156, 23.715], [4.811, 8.234, 15.533], [4.928, 7.613, 17.677], [1.047, 5.697, 18.43], [6.292, 0.407, 21.902], [3.566, 3.902, 21.704], [1.038, 3.905, 21.899], [4.819, 7.405, 23.289], [10.104, 9.023, 19.538], [7.407, 9.156, 22.195], [2.154, 2.156, 22.186], [7.64, 9.096, 20.046], [5.965, 2.155, 23.715], [4.941, 5.77, 19.668], [7.36, 3.948, 18.131], [10.13, 2.275, 19.863], [4.818, 0.404, 23.287], [10.071, 3.904, 23.293], [1.127, 2.078, 18.484], [2.43, 1.982, 20.108], [1.04, 7.404, 21.901], [6.292, 7.406, 21.904], [3.743, 4.098, 19.596], [4.819, 3.904, 23.288], [5.966, 5.654, 23.716], [10.3, 3.875, 17.607], [6.347, 9.121, 18.323], [7.475, 7.354, 18.093], [7.406, 2.156, 22.194], [3.524, 2.153, 23.657], [3.526, 5.656, 23.659], [0.719, 5.654, 23.714], [10.071, 7.404, 23.293], [2.454, 9.197, 20.038], [8.961, 7.285, 19.546], [3.568, 7.4, 21.702], [6.623, 8.98, 16.111], [10.241, 0.664, 17.96], [8.816, 3.903, 21.711], [7.406, 5.656, 22.196], [5.965, 9.157, 23.715], [3.72, 0.351, 19.563], [2.11, 7.44, 17.987], [5.817, 4.574, 14.11], [4.93, 8.788, 13.424], [1.595, 2.389, 16.39], [3.509, 1.088, 16.113], [8.158, 3.775, 15.859], [3.715, 6.508, 15.349], [8.676, 7.37, 15.952], [7.68, 0.219, 18.111], [0.883, 9.291, 17.887], [1.497, 7.692, 15.284], [2.081, 3.911, 18.561], [3.312, 9.386, 15.678], [4.261, 4.85, 17.465], [4.04, 3.872, 15.029], [8.302, 0.197, 15.765], [6.712, 7.647, 12.166], [6.933, 2.018, 16.282]]}, "structure_after_r2SCAN": {"cell_angstrom": [10.5, 10.5, 29.0], "elements": "O O O Si O O Si O O Si Si Si O O Si Si O Si O Si O Si Si Si O O Si O Si O O O Si Si O O Si O O Si O O Si O O O O O O O O O O Si O Si Si O O Si O O O O O O O O Si O O O O Hf Hf O O O O O O O O Hf Hf O O Hf O O O Hf O O O O Hf Hf O O O O Hf O Hf O O O Hf O Hf Hf O O O O O Hf Hf Hf O O O Hf Hf O O Hf O Hf O O O Hf O Hf O O O O Hf O Hf O In O O Ca Ca O Ca O In Ca O O O O Ca Ca O", "tags": "01101111001111000100001000001101110101111011110100001100111001111000101021211221222121121211111111222211122221221211122112212211122222112112221111111111111111111", "positions_angstrom": [[9.99, 1.163, 5.481], [6.741, 2.987, 13.209], [2.865, 10.326, 12.039], [6.334, 0.602, 7.271], [10.193, 8.252, 9.429], [9.965, 4.928, 12.231], [0.408, 3.659, 15.743], [0.471, 9.464, 11.478], [8.33, 4.993, 7.974], [7.31, 4.896, 9.238], [0.058, 1.73, 9.408], [4.214, 8.593, 9.893], [8.197, 9.406, 10.758], [9.894, 3.63, 14.564], [10.016, 8.405, 7.862], [2.273, 7.023, 7.091], [2.165, 5.665, 6.193], [9.369, 6.23, 12.989], [5.89, 4.426, 8.557], [10.462, 2.546, 6.27], [2.137, 4.033, 8.262], [7.879, 7.685, 6.048], [3.174, 4.936, 15.709], [8.198, 4.75, 6.357], [9.816, 9.944, 7.361], [5.176, 10.099, 6.719], [4.969, 8.501, 6.941], [7.59, 0.715, 6.252], [6.723, 1.428, 12.749], [8.47, 4.391, 10.254], [8.616, 7.689, 7.485], [6.406, 5.932, 10.224], [10.052, 4.414, 10.732], [9.674, 8.672, 10.894], [2.608, 6.528, 8.616], [9.181, 0.96, 9.655], [9.007, 10.452, 6.036], [0.123, 2.934, 10.474], [3.57, 4.854, 10.331], [7.755, 0.347, 10.061], [6.972, 1.309, 11.072], [3.49, 7.952, 6.496], [4.822, 5.759, 10.881], [9.252, 7.39, 11.754], [10.126, 9.048, 15.819], [5.12, 0.902, 12.871], [8.546, 9.016, 5.284], [1.491, 4.977, 15.875], [6.987, 0.029, 8.636], [0.841, 7.789, 7.14], [8.214, 6.169, 5.514], [1.482, 3.083, 5.91], [4.277, 7.276, 10.796], [4.481, 10.036, 12.309], [6.249, 7.796, 6.203], [5.566, 3.624, 7.158], [2.244, 5.165, 9.412], [7.836, 6.22, 13.492], [1.334, 0.798, 9.822], [2.477, 4.132, 6.678], [10.492, 2.224, 7.853], [7.718, 0.427, 13.458], [5.056, 9.675, 10.785], [2.683, 9.125, 9.761], [5.158, 5.591, 12.413], [5.664, 2.043, 7.471], [4.088, 3.887, 6.53], [4.992, 8.235, 8.53], [1.828, 10.083, 10.789], [6.736, 4.058, 6.11], [0.765, 5.33, 10.062], [9.41, 3.754, 5.927], [3.191, 0.364, 21.313], [8.722, 0.339, 19.241], [1.779, 5.621, 21.798], [9.836, 5.46, 19.522], [4.58, 9.097, 19.396], [8.4, 2.122, 23.278], [8.402, 9.118, 23.279], [2.042, 5.825, 19.662], [0.664, 0.371, 21.513], [5.915, 3.872, 21.513], [0.342, 9.122, 23.325], [5.914, 5.696, 17.732], [9.695, 0.37, 22.905], [2.084, 0.405, 17.634], [6.237, 5.479, 15.654], [1.78, 9.121, 21.798], [4.479, 2.421, 18.856], [8.4, 5.622, 23.28], [10.272, 6.743, 14.164], [8.547, 3.879, 19.248], [7.276, 2.061, 19.608], [9.681, 6.819, 17.449], [7.274, 5.61, 19.64], [4.789, 0.322, 17.523], [3.308, 7.481, 19.107], [6.179, 1.91, 17.787], [8.443, 7.365, 21.321], [3.15, 9.119, 23.271], [8.443, 0.366, 21.322], [0.341, 2.122, 23.326], [4.648, 8.102, 15.226], [4.642, 7.55, 17.331], [0.716, 5.653, 18.052], [5.916, 0.373, 21.513], [3.19, 3.868, 21.315], [0.662, 3.871, 21.51], [4.443, 7.371, 22.9], [9.742, 9.02, 19.227], [7.031, 9.122, 21.806], [1.778, 2.122, 21.798], [7.278, 9.074, 19.664], [5.589, 2.121, 23.326], [4.599, 5.735, 19.328], [7.058, 3.92, 17.767], [9.792, 2.258, 19.47], [4.443, 0.37, 22.898], [9.695, 3.87, 22.904], [0.804, 2.037, 18.098], [2.075, 1.928, 19.72], [0.665, 7.37, 21.512], [5.916, 7.372, 21.515], [3.402, 4.056, 19.223], [4.443, 3.871, 22.899], [5.59, 5.62, 23.327], [9.978, 3.873, 17.17], [6.04, 9.103, 17.953], [7.175, 7.318, 17.739], [7.03, 2.122, 21.805], [3.148, 2.119, 23.269], [3.15, 5.622, 23.27], [0.343, 5.62, 23.325], [9.695, 7.37, 22.904], [2.077, 9.162, 19.606], [8.629, 7.266, 19.195], [3.192, 7.367, 21.314], [6.409, 8.916, 15.797], [9.904, 0.632, 17.59], [8.44, 3.869, 21.322], [7.03, 5.622, 21.807], [5.59, 9.123, 23.326], [3.404, 0.336, 19.175], [1.832, 7.378, 17.575], [5.45, 4.371, 14.0], [4.931, 8.743, 13.194], [1.287, 2.332, 16.027], [3.221, 1.037, 15.721], [7.925, 3.789, 15.475], [3.487, 6.382, 15.003], [8.475, 7.402, 15.649], [7.361, 0.211, 17.744], [0.602, 9.244, 17.657], [1.387, 7.764, 15.126], [1.739, 3.863, 18.197], [3.19, 9.314, 15.291], [3.944, 4.783, 17.145], [3.649, 3.695, 14.773], [8.3, 0.215, 15.579], [6.746, 7.611, 12.115], [6.662, 2.033, 15.919]]}, "run_times": ["melt and quench of 2 cells with the learned potential PET-MAD, 64 runs (161 atoms): 2,178 to 7,550 s each on 4 vCPUs (AMD EPYC, Intel Xeon).", "r²SCAN relaxation, 127 runs (161 atoms): 115 to 838 s each on 16 vCPUs (AMD EPYC, Intel Xeon).", "HSE06 single point, 4 runs (161 atoms): 594 to 730 s each on 16 vCPUs (AMD EPYC)."]}